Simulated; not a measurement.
{"formula": "KCu2AsBr6", "space_group": "R-3", "property": "orbital make-up of the electronic states", "method": {"name": "r²SCAN+rVV10, with Löwdin's projections of the states", "program": "our DFT code", "known_error": "In our tests on 61 crystals, our DFT code and VASP agreed within 0.05 eV on a centre and 1 point on a share nine times in ten, but another choice of orbitals often changes a share by 10 to 60% of itself, and typically moves a centre by 0.1 eV, or by 0.3 for an early metal's d and 0.7 for a metal's p."}, "notes": ["Our DFT code projects the states on free atoms' orbitals, made orthogonal by Löwdin's method, and our own script averages over energy, so counts and shares are approximate.", "A shell's centre is the mean energy of the middle 80% of its filled states, over all its element's atoms, and its marks are the means around their 10% and 90% points. Its count includes its share of the bonds, so a formally empty shell has one too.", "Energies are from the valence-band top, and states are counted down to −12 eV, or −17 for K 3p, As 4s, As 4p and Br 4p. A shell may have gaps between its marks, so its centre is a mean and needn't be a level. Weight in a distant band can pull a mark far out, and the centre too.", "The shares of the highest filled and the lowest empty state are means over any states that are degenerate with them. Those within 0.3 eV can differ, since a flatter band nearby can outweigh that state.", "The rest of the states lies in shells that aren't named, such as most elements' outer s, or in no orbital, as between the atoms. Most metals' empty p shells aren't projected on, so their neighbours' counts and shares take in part of that weight.", "These states are calculated without spin–orbit coupling, which would split Br 4p.", "The remaining notes are on the crystal's structure and ground state.", "r²SCAN binds monovalent Cu in halides too weakly against divalent Cu and the metal, by 0.3 to 0.5 eV for each Cu atom in our tests against measurement. So it makes the real CuCl, CuBr and CuI unstable, and halides with less Cu too stable.", "r²SCAN+rVV10 puts Cu's and Ag's filled d levels too high, so such a compound's gap is typically 1 to 2 eV too narrow, and can close."], "structure": {"cell": {"a": 7.077, "c": 20.451}, "sites": [["K", "3a", 0, 0, 0], ["Cu", "6c", 0, 0, 0.2313], ["As", "3b", 0, 0, 0.5], ["Br", "18f", 0.0132, 0.3717, 0.0914]], "relaxed_in": "r²SCAN+rVV10", "starting_structure": "a calculated one from the Alexandria database"}, "values": {"filled_shells": {"K 3p": {"electrons_per_atom": 6.0, "centre_eV": -13.34, "lower_mark_eV": -13.4, "upper_mark_eV": -13.3}, "Cu 3d": {"electrons_per_atom": 9.8, "centre_eV": -0.77, "lower_mark_eV": -2.8, "upper_mark_eV": -0.1}, "As 4s": {"electrons_per_atom": 2.0, "centre_eV": -10.38, "lower_mark_eV": -14.7, "upper_mark_eV": -2.0}, "As 4p": {"electrons_per_atom": 2.4, "centre_eV": null, "lower_mark_eV": null, "upper_mark_eV": -2.1}, "Br 4p": {"electrons_per_atom": 5.4, "centre_eV": -3.08, "lower_mark_eV": -5.0, "upper_mark_eV": -1.2}}, "shares_within_0.3_eV_of_the_valence_band_top_percent": {"Cu 3d": 69, "Br 4p": 27, "As 4p": 1, "As 4s": 1, "the rest": 2}, "shares_within_0.3_eV_of_the_conduction_band_bottom_percent": {"As 4p": 53, "Br 4p": 29, "Cu 3d": 1, "the rest": 17}, "shares_of_the_highest_filled_state_percent": {"Cu 3d": 67, "Br 4p": 32, "the rest": 1}, "shares_of_the_lowest_empty_state_percent": {"As 4p": 51, "Br 4p": 23, "the rest": 26}}, "ground_state": {"method": "r²SCAN+rVV10", "program": "our DFT code", "energy_above_hull_meV_per_atom": 86, "magnetic_order": "none"}, "repeats": [{"of": "the analysis of the shells", "report": ["Where the record gives no value, any figure that this repeat has for it isn't a value either.", "Our own script projected VASP's r²SCAN+rVV10 states of our DFT code's structure on free atoms' orbitals, made orthogonal by Löwdin's method, so counts and shares are approximate.", "Filled states per atom, of the shells that this analysis covers, with their centre, and in brackets their mean energies around the 10% and the 90% mark: K 3p, 6.0 electrons at −13.38 eV (−13.40 to −13.35); Cu 3d, 9.8 electrons at −0.77 eV (−2.78 to −0.13); As 4s, 2.0 electrons at −10.43 eV (−14.73 to −2.05); As 4p, 2.4 electrons at −5.28 eV (−11.97 to −2.06); Br 4p, 5.4 electrons at −3.08 eV (−4.95 to −1.23).", "Energies are from the valence-band top, and states are counted down to −12 eV, or −17 for K 3p, As 4s, As 4p and Br 4p. A shell may have gaps between its marks, and a little weight in a distant band can pull either one far out.", "The highest energy at which K 3p holds most of the states is −13.35 eV, and the next band begins 2.25 eV above that."]}, {"of": "the analysis of the band edges", "report": ["Where the record gives no value, any figure that this repeat has for it isn't a value either.", "Our own script projected VASP's r²SCAN+rVV10 states of our DFT code's structure on free atoms' orbitals, made orthogonal by Löwdin's method, so counts and shares are approximate.", "States within 0.3 eV of the valence-band top: 70% Cu 3d, 27% Br 4p, 1% As 4p and 1% As 4s. The highest filled state itself is 67% Cu 3d and 32% Br 4p.", "States within 0.3 eV of the conduction-band bottom: 53% As 4p, 29% Br 4p, 1% Cu 3d and 17% in other orbitals. The lowest empty state itself is 51% As 4p, 23% Br 4p and 26% in other orbitals.", "The analysis covers only Cu 3d, As 4s, As 4p and Br 4p, so any other shell, such as the s of K and Cu, counts among the other orbitals, however large its part."]}], "notes_on_the_results": {"notes": ["Part of As 4p lies far down, among the s bands, which pull its lower mark down to −12.1 eV, and can pull its centre too, which comes out at −5.32 eV, so neither is given as a value.", "The highest energy at which K 3p holds most of the states is −13.29 eV, and the next band begins 2.15 eV above that."]}, "run_times": {"this_property": ["Our DFT code, r²SCAN+rVV10 single point with density of states (10 atoms, 5×5×5 k-mesh, 10×10×10 k-mesh for the density of states): 31 s on 16 vCPUs (Intel Xeon)."]}}